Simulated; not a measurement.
{"formula": "Ca3Ga2Si3O12", "space_group": "Ia-3d", "property": "surface energy and band edges", "of": {"face": "(1 1 0)", "termination": "half a plane of Ga2O2, with O at 0.70 Å, 2 O at 0.90 Å, CaSi at 1.02 Å, 2 O at 1.64 Å, CaSi at 2.08 Å, 2 O at 2.53 Å, CaSi at 3.14 Å, 2 O at 3.26 Å, O at 3.47 Å, Ga2O2 at 4.20 Å and O at 4.93 Å beneath it as cut"}, "method": {"name": "r²SCAN on a slab, with HSE06 for the band edges that are marked so", "program": "dft", "known_error": "In our tests on ten faces, ionisation energies were on average 0.4 eV off in HSE06 and 0.8 in r²SCAN, and up to 1.1 and 1.7 too low (MgO), and seven faces' affinities 0.3 and 0.4 eV off on average, and up to 0.9 and 1.2; the surface energy is untested."}, "notes": ["The band edges are the crystal's own, and leave out the face's states in the gap.", "The cut leaves half of one plane on each side, and a face that ends in a whole plane can have very different values.", "The slab is bare and stoichiometric. A learned potential (PET-OMat) chose its cut and starting positions, from which r²SCAN relaxed it, with its middle held. A reconstruction may have been missed.", "The remaining notes are on the crystal's structure and ground state.", "The gap in r²SCAN is typically 20 to 30% too narrow, by our tests."], "caution": "Some of these results are doubtful; see the notes after them.", "values": {"surface_energy_J_per_m2": 1.67, "ionisation_energy_eV": 7.27, "electron_affinity_eV": 1.98, "ionisation_energy_hse06_eV": 8.07, "electron_affinity_hse06_eV": 1.63, "gap_at_face_eV": 3.76, "filled_surface_states_above_valence_top_eV": 0.96, "empty_surface_states_below_conduction_bottom_eV": 0.57, "tensile_surface_stress_averaged_over_directions_N_per_m": 0.3, "outer_atoms_move_out_from_slab_middle_A": {"O": {"least": -0.49, "greatest": 0.11}, "Ga": {"least": -1.4, "greatest": -0.25}}}, "structure": {"cell": {"a": 11.982}, "sites": [["Ca", "24c", 0.125, 0, 0.25], ["Ga", "16a", 0, 0, 0], ["Si", "24d", 0.375, 0, 0.25], ["O", "96h", 0.0388, 0.0477, 0.6542]], "relaxed_in": "r²SCAN", "starting_structure": "a calculated one from the Materials Project", "slab": {"atoms": 240, "thickness_A": 25.4, "surface_cell": {"a": 10.38, "b": 10.38, "gamma": 109.5}}}, "ground_state": {"method": "r²SCAN", "program": "dft", "energy_above_hull_meV_per_atom": 0, "magnetic_order": "none"}, "notes_on_the_results": {"notes": ["Relaxing forms new Si–O bonds of 1.71 Å in place of severed ones.", "It moves O atoms by up to 2.1 Å, so the values are of a face that has rearranged, and may no longer end as it was cut.", "The face's states suggest that broken Si–O bonds are left dangling, and a face that rebonds can have a far lower energy and other band edges.", "The cut breaks 11.8 Ga–O (1.99 Å), 7.9 Ca–O (2.34 to 2.49 Å) and 3.9 Si–O (1.65 Å) bonds per nm², for the two new faces together.", "Another cut of this face gives 1.64 J/m², as the mean of its two sides."]}, "run_times": {"this_property": ["The learned potential PET-OMat, first guess at the structure, which DFT may not use (80 atoms): 10 s on 4 vCPUs (AMD EPYC).", "The learned potential PET-OMat, screening and relaxations of candidate slabs, 4 runs: from 7 s (at most 128 atoms) to 10 min (at most 200 atoms, 2 faces) on 16 vCPUs, summing to 17 min.", "r²SCAN single point, 17 runs: from 16 s (80 atoms, 20 k-points) to 21 min (240 atoms, 36 k-points, cell with vacuum) on 16 vCPUs, summing to 72 min.", "r²SCAN single point (80 atoms, 12 k-points): 46 s on 4 vCPUs (Intel Xeon).", "r²SCAN single point (240 atoms, 36 k-points, cell with vacuum): 12 min on 32 vCPUs (AMD EPYC).", "r²SCAN relaxation in a fixed cell, 7 runs (cell with vacuum): from 59 s (160 atoms, 4 k-points, 6 steps) to 9.2 min (240 atoms, 16 k-points, 6 steps) on 16 vCPUs (AMD EPYC), summing to 25 min.", "r²SCAN single point with band energies, 3 runs (240 atoms, bands at 14 k-points, cell with vacuum): from 5.8 min (4 k-points) to 11 min (25 k-points) on 16 vCPUs (AMD EPYC), summing to 23 min.", "r²SCAN single point with band energies (80 atoms, 2×2×2 k-mesh, bands at 1 k-point): 39 s on 4 vCPUs (Intel Xeon).", "HSE06 single point, 4 runs: from 25 s (80 atoms, 2×2×2 k-mesh) to 11 min (160 atoms, 4 k-points, cell with vacuum) on 16 vCPUs (AMD EPYC), summing to 22 min.", "Together these used 49 vCPU-hours.", "These runs were for 4 cuts of its faces together."]}}